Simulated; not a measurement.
{"formula": "Rb4ZrS4", "space_group": "P4_2/nmc", "property": "orbital make-up of the electronic states", "method": {"name": "r²SCAN+rVV10, with Löwdin's projections of the states", "program": "our DFT code", "known_error": "In our tests on 61 crystals, our DFT code and VASP agreed within 0.05 eV on a centre and 1 point on a share nine times in ten, but another choice of orbitals often changes a share by 10 to 60% of itself, and typically moves a centre by 0.1 eV, or by 0.3 for an early metal's d and 0.7 for a metal's p."}, "notes": ["Our DFT code projects the states on free atoms' orbitals, made orthogonal by Löwdin's method, and our own script averages over energy, so counts and shares are approximate.", "A shell's centre is the mean energy of the middle 80% of its filled states, over all its element's atoms, and its marks are the means around their 10% and 90% points. Its count includes its share of the bonds, so a formally empty shell has one too.", "Energies are from the valence-band top, and states are counted down to −17 eV. A shell may have gaps between its marks, so its centre is a mean and needn't be a level. Weight in a distant band can pull a mark far out, and the centre too.", "The shares of the highest filled and the lowest empty state are means over any states that are degenerate with them. Those within 0.3 eV can differ, since a flatter band nearby can outweigh that state.", "The rest of the states lies in shells that aren't named, such as most elements' outer s, or in no orbital, as between the atoms. At the lowest empty state it is so large that the named shells are a poor description. Most metals' empty p shells aren't projected on, so their neighbours' counts and shares take in part of that weight.", "These states are calculated without spin–orbit coupling, which would split Rb 4p.", "The remaining notes are on the crystal's structure and ground state.", "The gap in r²SCAN+rVV10 is typically 20 to 30% too narrow, by our tests."], "caution": "The crystal's structure or ground state is in some doubt; see the notes after the results.", "structure": {"origin_choice": 2, "cell": {"a": 9.148, "c": 7.335}, "sites": [["Rb", "8g", 0.25, 0.029, 0.6136], ["Zr", "2a", 0.75, 0.25, 0.75], ["S", "8g", 0.25, 0.5357, 0.0591]], "relaxed_in": "r²SCAN+rVV10", "starting_structure": "a calculated one from the Alexandria database"}, "values": {"filled_shells": {"Rb 4p": {"electrons_per_atom": 6.0, "centre_eV": -10.09, "lower_mark_eV": -10.6, "upper_mark_eV": -9.8}, "Zr 4d": {"electrons_per_atom": 2.8, "centre_eV": null, "lower_mark_eV": null, "upper_mark_eV": -1.2}, "S 3p": {"electrons_per_atom": 5.0, "centre_eV": -0.93, "lower_mark_eV": -1.6, "upper_mark_eV": -0.1}}, "shares_within_0.3_eV_of_the_valence_band_top_percent": {"S 3p": 97, "the rest": 3}, "shares_within_0.3_eV_of_the_conduction_band_bottom_percent": {"Zr 4d": 54, "S 3p": 11, "the rest": 34}, "shares_of_the_highest_filled_state_percent": {"S 3p": 97, "the rest": 3}, "shares_of_the_lowest_empty_state_percent": {"Zr 4d": 2, "S 3p": 1, "the rest": 97}}, "ground_state": {"method": "r²SCAN+rVV10", "program": "our DFT code", "energy_above_hull_meV_per_atom": 9, "magnetic_order": "none"}, "notes_on_the_results": {"notes": ["Part of Zr 4d lies far down, among the s bands, which pull its lower mark down to −7.8 eV, and can pull its centre too, which comes out at −1.73 eV, so neither is given as a value.", "The highest energy at which Rb 4p holds most of the states is −9.63 eV, and the next band begins 7.70 eV above that.", "The remaining notes are on the crystal's structure and ground state.", "The crystal lies 9 meV per atom above another structure of this formula, one built by analogy with a form of Rb₄SnS₄, in space group P-43n."]}, "run_times": {"this_property": ["Our DFT code, r²SCAN+rVV10 single point with density of states (18 atoms, 36 k-points, 288-point k-mesh for the density of states): 36 s on 16 vCPUs (Intel Xeon)."]}}